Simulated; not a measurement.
{"formula": "K3SrIn3I8", "space_group": "R-3m", "property": "Bader charges", "method": {"name": "r²SCAN+rVV10, with Bader's analysis of the density", "program": "our DFT code", "known_error": "In our tests on over 100 crystals, our DFT code's and VASP's mean charges of an element differed by 0.01 e in the median, and by about 0.3 e at most, in perchlorates, where our DFT code's match a calculation with all the electrons."}, "notes": ["A Bader charge is not an oxidation state: in a salt it's usually smaller, and in an alloy it also counts how the atoms share the space.", "Our own script averages the atoms' charges, and gives any maximum of the density on a bond between two like atoms of a non-metal or metalloid to those atoms.", "The values leave out spin–orbit coupling.", "The remaining notes are on the crystal's structure and ground state.", "The gap of a halide in r²SCAN+rVV10 is typically 25 to 35% too narrow, by our tests."], "structure": {"cell": {"a": 9.792, "c": 24.287}, "sites": [["K", "9d", 0.5, 0, 0.5], ["Sr", "3a", 0, 0, 0], ["In", "9e", 0.5, 0, 0], ["I", "6c", 0, 0, 0.25], ["I", "18h", 0.1583, 0.8417, 0.0784]], "relaxed_in": "r²SCAN+rVV10", "starting_structure": "a calculated one from the Alexandria database"}, "values": {"mean_charges_e": {"K": 0.82, "Sr": 1.54, "In": 0.65, "I": -0.74}, "mean_basin_volumes_Å3": {"K": 22.9, "Sr": 20.6, "In": 32.9, "I": 56.7}}, "ground_state": {"method": "r²SCAN+rVV10", "program": "our DFT code", "energy_above_hull_meV_per_atom": 45, "magnetic_order": "none"}, "notes_on_the_results": {"notes": ["The basins leave out 5% of the cell, where the density is under 0.001 electrons per bohr³."]}, "run_times": {"this_property": ["Our DFT code, r²SCAN+rVV10 single point with Bader charges (15 atoms, 4×4×4 k-mesh): 81 s on 4 vCPUs (Intel Xeon)."]}}